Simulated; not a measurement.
{"material": "amorphous SiO₂/largely crystalline HfO₂ with an oxide layer of 50% Tc and 50% Yb", "family": "dipole layers between amorphous silica and largely crystalline hafnia", "design": {"dopant": "Tc", "codopant": "Yb", "share": 50}, "added_cations_1e14_per_cm2": {"Tc": 3.63, "Yb": 3.63}, "method": "Learned potentials made this structure. NEP89 quenched the two films, and PET-MAD relaxed them, and then, with every mass set to 25 u, melted the middle of the stack at 5000 K, held it at 3200 K for 4.5 ps, cooled it to 1400 K in 9 ps and then to 100 K, and relaxed it. r²SCAN in VASP at 420 eV (PAW, Γ point, dipole correction) then relaxed it for up to 12 steps, towards 0.12 eV/Å. Atoms tagged 0 stayed where the potentials put them, and those tagged 2 moved as one body. A threshold shift is the vacuum step of a blank, which is the same stack with a layer of HfO₂, less this stack's. The learned potential is poor for open 4f shells, so it melted Lu in place of Yb, and only the DFT relaxation tells the two apart. There Yb is trivalent, with its 4f electrons held in the core, so their levels are left out of the gap. In trials with Tc alone, no chain of bonds joined the silica to the hafnia in 8 of 11 cells. The shift of such a cell is that of two separate faces with the oxide between them, and not of a bonded gate stack. Our DFT code has no PAW file of Eu, Gd or Yb with 4f in the core, so VASP calculated these cells. The undoped ones are our DFT code's.", "check_against_measurements": "This method missed its check: for six elements, differences between mean shifts were 0.32 V off, where 0.25 was allowed and predicting no change gives 0.44. That supports a large change's direction, and not its size. The other quantities are unchecked. No measured shift was compared for Tc. No measured shift was compared for Yb.", "limits": "There is no silicon channel, gate metal or fixed charge, and the layer was put at the interface by hand. The potentials have no explicit long-range electrostatics. PET-MAD's energies favour large dipoles more than r²SCAN's do, so it probably exaggerates differences between layers. The slab's free faces can set its gap. The melt's height is fixed by an assumed volume for each oxide, which the added thickness mostly repeats.", "note": "This is one small glass. Its step scatters from glass to glass by 0.6 to 1.2 V, depending on the layer, so only the mean of many is a prediction. A state's shares are of its weight inside VASP's PAW spheres, and another division would give other shares.", "zero_of_the_shifts": "The blank only adds HfO₂ to HfO₂, which should shift nothing, yet its vacuum step lies 0.26 ± 0.05 V from that of the stack with no layer, for an unknown cause. So the zero of these shifts is unsure by about that much, and those from the blank were mostly more negative than the measured ones.", "r2SCAN": {"vacuum_step_hafnia_less_silica_eV": -1.23, "slab_gap_eV": 0.71, "highest_filled_state_shares": {"O": 0.94, "Si": 0.0, "Hf": 0.06, "Yb": 0.0, "Tc": 0.0}, "lowest_empty_state_shares": {"O": 0.35, "Si": 0.0, "Hf": 0.03, "Yb": 0.04, "Tc": 0.58}, "threshold_shift_V": -0.625, "largest_force_left_eV_per_angstrom": 0.31, "dopants": {"Tc": {"effective_coordination_number": 3.98, "oxygen_bond_angstrom": 1.732, "share_of_its_oxygens_on_Si": 0.06, "share_of_its_oxygens_on_Hf": 0.35}, "Yb": {"effective_coordination_number": 5.01, "oxygen_bond_angstrom": 2.201, "share_of_its_oxygens_on_Si": 0.16, "share_of_its_oxygens_on_Hf": 0.79}}, "Si_O_Si_bridges": 45, "oxygens_on_one_Si": 6, "O_O_bonds": 0}, "structure_from_the_learned_potentials": {"cell_angstrom": [10.5, 10.5, 31.0], "elements": "O O O O O O O O O O Si O O Si O Si O Si Si Si O O Si O Si Si O O O O O O O O O Si Si Si Si O O O O Si Si Si Si O O O O O O Si O Si Si Si O Si Si O O O Si O O O O O O O Hf O O Hf O O O Hf Hf O Hf O Hf Hf Hf Hf O Hf O O Hf O O O Hf Hf Hf O O O O O O O O O O O O Hf Hf O Hf Hf O O O Hf O O Hf O O O O O Hf O O O O O O Hf O O Hf O O O O Hf O Yb O Yb O O O Tc O O O O O O O O Yb O Yb O O O O Tc Tc Tc O O", "tags": "0000001010011001100101110011100000010111111100110101001010111010101111111112112222111122112121221122222111122212112212111111212121221221221122221111111111111111111111111111", "positions_angstrom": [[5.554, 1.892, 6.343], [6.562, 4.452, 5.834], [10.26, 9.547, 7.78], [0.335, 1.472, 8.899], [4.855, 10.169, 7.707], [3.696, 0.195, 5.366], [5.178, 5.043, 19.288], [0.95, 10.071, 5.453], [1.964, 9.095, 12.543], [6.982, 8.707, 7.808], [5.445, 3.518, 6.637], [3.385, 7.274, 13.753], [4.783, 0.936, 11.465], [2.313, 3.588, 6.27], [0.058, 5.784, 8.046], [3.615, 6.907, 9.64], [2.079, 5.152, 12.306], [0.138, 5.9, 6.431], [1.889, 1.726, 8.502], [3.399, 8.302, 12.53], [4.656, 7.613, 8.612], [2.214, 6.864, 8.832], [1.623, 3.696, 16.449], [8.055, 3.775, 9.751], [2.177, 0.62, 5.826], [10.296, 10.442, 9.108], [7.323, 4.148, 12.225], [2.022, 1.039, 11.92], [8.538, 1.927, 11.616], [8.821, 9.131, 5.749], [3.919, 3.954, 6.179], [5.776, 3.847, 8.227], [0.394, 7.495, 6.081], [2.238, 0.575, 7.435], [6.264, 9.827, 5.567], [5.659, 10.074, 11.574], [7.304, 8.705, 6.194], [3.352, 1.661, 11.204], [0.982, 5.934, 9.309], [2.148, 5.117, 15.87], [8.872, 10.464, 9.893], [6.405, 5.66, 10.27], [3.494, 7.711, 11.024], [3.542, 4.761, 11.635], [7.601, 5.665, 6.277], [6.919, 4.729, 9.031], [8.656, 0.337, 11.478], [4.793, 9.176, 12.62], [7.612, 5.646, 7.899], [3.802, 5.364, 10.134], [9.173, 5.46, 5.83], [10.036, 10.371, 12.26], [2.057, 3.175, 7.818], [10.387, 9.056, 6.237], [0.91, 9.815, 10.155], [5.102, 0.3, 6.223], [6.404, 5.44, 11.89], [5.566, 8.991, 8.573], [1.257, 4.47, 10.001], [1.096, 10.194, 11.736], [8.495, 3.484, 11.303], [7.103, 7.134, 5.74], [4.889, 5.286, 12.438], [1.957, 2.213, 5.404], [0.668, 5.066, 11.456], [1.336, 4.87, 5.92], [5.765, 9.424, 10.097], [9.931, 4.075, 11.785], [3.609, 3.166, 11.672], [0.267, 6.495, 10.689], [3.012, 1.604, 9.635], [7.232, 10.245, 12.013], [2.86, 0.708, 21.426], [8.427, 1.146, 17.384], [10.054, 2.858, 19.175], [1.283, 7.303, 24.101], [6.502, 3.935, 21.267], [8.103, 1.814, 21.807], [8.282, 5.937, 25.577], [10.033, 4.638, 25.206], [4.785, 2.054, 24.104], [4.785, 5.934, 25.573], [8.993, 2.976, 17.35], [8.353, 5.428, 20.274], [3.08, 6.881, 15.691], [8.523, 3.387, 20.541], [6.531, 9.887, 25.203], [6.535, 4.641, 25.204], [8.252, 7.058, 22.055], [6.468, 1.574, 17.65], [6.531, 8.414, 23.811], [4.527, 9.344, 18.914], [1.282, 2.052, 24.105], [1.46, 5.583, 20.016], [1.281, 8.743, 25.626], [8.281, 0.685, 25.581], [6.474, 0.631, 21.511], [10.015, 6.226, 21.327], [10.031, 9.888, 25.204], [3.034, 3.164, 23.82], [10.033, 3.164, 23.818], [8.28, 8.744, 25.623], [4.786, 3.494, 25.63], [4.87, 6.944, 21.939], [7.077, 3.238, 16.434], [2.266, 7.291, 17.541], [10.276, 4.179, 21.35], [4.779, 0.685, 25.576], [10.033, 8.414, 23.814], [3.033, 8.415, 23.814], [6.431, 7.575, 15.209], [8.282, 7.302, 24.099], [1.332, 3.426, 20.191], [7.669, 6.028, 17.582], [4.782, 7.302, 24.099], [3.034, 4.638, 25.206], [1.92, 9.85, 20.486], [1.283, 5.933, 25.574], [6.09, 1.395, 19.685], [6.67, 5.913, 21.414], [7.508, 3.399, 18.789], [3.096, 1.88, 19.744], [6.191, 4.803, 17.473], [8.914, 8.156, 14.597], [8.284, 3.495, 25.631], [4.201, 8.703, 16.009], [10.03, 5.885, 23.618], [1.46, 2.088, 21.833], [8.283, 2.052, 24.106], [1.68, 10.176, 17.434], [1.282, 3.492, 25.634], [3.025, 0.636, 23.62], [0.027, 3.558, 16.278], [3.033, 5.887, 23.62], [10.028, 0.636, 23.621], [2.957, 6.097, 21.52], [4.782, 8.742, 25.627], [6.53, 0.636, 23.62], [4.918, 3.144, 20.106], [4.604, 9.715, 21.604], [1.28, 0.684, 25.578], [6.534, 5.886, 23.616], [6.535, 3.165, 23.817], [3.031, 9.89, 25.204], [6.872, 9.064, 17.428], [8.165, 7.683, 18.665], [10.342, 0.148, 15.391], [1.453, 8.218, 19.328], [4.873, 2.941, 17.985], [6.464, 10.204, 14.843], [2.403, 2.39, 15.963], [8.605, 6.678, 13.85], [6.274, 7.224, 19.792], [6.822, 9.412, 20.541], [5.049, 0.505, 16.874], [9.882, 8.64, 17.329], [2.004, 3.737, 18.12], [3.294, 4.198, 20.923], [7.219, 6.699, 12.595], [1.354, 8.36, 15.272], [3.279, 1.426, 17.54], [3.436, 7.334, 19.986], [3.185, 5.584, 18.429], [1.295, 7.134, 22.006], [4.586, 5.855, 16.713], [4.783, 1.825, 21.909], [8.324, 5.484, 14.985], [0.534, 9.452, 16.319], [5.112, 8.572, 20.258], [5.934, 9.032, 15.923], [9.981, 7.593, 19.821], [10.08, 6.267, 13.121]]}, "structure_after_r2SCAN": {"cell_angstrom": [10.5, 10.5, 31.0], "elements": "O O O O O O O O O O Si O O Si O Si O Si Si Si O O Si O Si Si O O O O O O O O O Si Si Si Si O O O O Si Si Si Si O O O O O O Si O Si Si Si O Si Si O O O Si O O O O O O O Hf O O Hf O O O Hf Hf O Hf O Hf Hf Hf Hf O Hf O O Hf O O O Hf Hf Hf O O O O O O O O O O O O Hf Hf O Hf Hf O O O Hf O O Hf O O O O O Hf O O O O O O Hf O O Hf O O O O Hf O Yb O Yb O O O Tc O O O O O O O O Yb O Yb O O O O Tc Tc Tc O O", "tags": "0000001010011001100101110011100000010111111100110101001010111010101111111112112222111122112121221122222111122212112212111111212121221221221122221111111111111111111111111111", "positions_angstrom": [[5.554, 1.892, 6.343], [6.562, 4.452, 5.834], [10.26, 9.547, 7.78], [0.335, 1.472, 8.899], [4.855, 10.169, 7.707], [3.696, 0.195, 5.366], [4.658, 5.784, 19.386], [0.95, 10.071, 5.453], [1.963, 9.178, 12.511], [6.982, 8.707, 7.808], [5.445, 3.518, 6.637], [3.271, 7.459, 13.847], [4.779, 0.954, 11.446], [2.313, 3.588, 6.27], [0.058, 5.784, 8.046], [3.602, 6.939, 9.655], [2.065, 5.14, 12.316], [0.138, 5.9, 6.431], [1.889, 1.726, 8.502], [3.381, 8.376, 12.536], [4.656, 7.613, 8.612], [2.182, 6.913, 8.875], [1.156, 4.353, 16.589], [8.06, 3.811, 9.784], [2.177, 0.62, 5.826], [10.296, 10.442, 9.108], [7.332, 4.265, 12.253], [2.005, 1.115, 11.906], [8.491, 1.979, 11.639], [8.821, 9.131, 5.749], [3.919, 3.954, 6.179], [5.776, 3.847, 8.227], [0.394, 7.495, 6.081], [2.238, 0.575, 7.435], [6.264, 9.827, 5.567], [5.662, 10.099, 11.565], [7.304, 8.705, 6.194], [3.359, 1.693, 11.192], [0.961, 5.954, 9.319], [1.746, 5.789, 16.106], [8.872, 10.505, 9.897], [6.376, 5.672, 10.254], [3.496, 7.719, 11.059], [3.539, 4.785, 11.641], [7.601, 5.665, 6.277], [6.919, 4.729, 9.031], [8.645, 0.39, 11.478], [4.793, 9.214, 12.62], [7.612, 5.646, 7.899], [3.772, 5.389, 10.137], [9.173, 5.46, 5.83], [10.032, 10.451, 12.258], [2.057, 3.175, 7.818], [10.387, 9.056, 6.237], [0.905, 9.828, 10.16], [5.102, 0.3, 6.223], [6.37, 5.515, 11.878], [5.566, 8.991, 8.573], [1.251, 4.465, 9.977], [1.083, 10.268, 11.724], [8.482, 3.54, 11.345], [7.103, 7.134, 5.74], [4.863, 5.346, 12.446], [1.957, 2.213, 5.404], [0.684, 5.025, 11.435], [1.336, 4.87, 5.92], [5.768, 9.433, 10.096], [9.925, 4.114, 11.848], [3.638, 3.195, 11.655], [0.248, 6.468, 10.724], [3.017, 1.608, 9.628], [7.229, 10.276, 12.013], [2.31, 1.477, 21.489], [7.943, 1.937, 17.471], [9.504, 3.668, 19.247], [0.739, 8.063, 24.154], [5.979, 4.707, 21.344], [7.567, 2.585, 21.86], [7.739, 6.697, 25.63], [9.489, 5.398, 25.259], [4.242, 2.814, 24.158], [4.242, 6.694, 25.627], [8.463, 3.778, 17.396], [7.805, 6.22, 20.322], [2.713, 7.522, 15.732], [7.984, 4.169, 20.599], [5.987, 10.647, 25.256], [5.992, 5.401, 25.257], [7.7, 7.816, 22.112], [5.992, 2.311, 17.741], [5.988, 9.174, 23.865], [4.068, 10.054, 18.961], [0.738, 2.812, 24.159], [0.962, 6.344, 20.069], [0.738, 9.503, 25.68], [7.737, 1.445, 25.634], [5.972, 1.387, 21.592], [9.469, 7.009, 21.414], [9.487, 10.648, 25.258], [2.49, 3.924, 23.873], [9.489, 3.924, 23.871], [7.736, 9.504, 25.677], [4.243, 4.254, 25.684], [4.339, 7.718, 21.988], [6.538, 3.951, 16.511], [1.824, 8.027, 17.59], [9.729, 4.976, 21.406], [4.236, 1.445, 25.629], [9.489, 9.174, 23.867], [2.489, 9.175, 23.867], [6.124, 8.204, 15.202], [7.739, 8.062, 24.152], [0.767, 4.2, 20.265], [7.25, 6.608, 17.624], [4.238, 8.062, 24.153], [2.49, 5.398, 25.26], [1.438, 10.597, 20.513], [0.74, 6.693, 25.628], [5.594, 2.126, 19.787], [6.13, 6.672, 21.48], [6.965, 4.128, 18.874], [2.642, 2.583, 19.833], [5.687, 5.483, 17.571], [8.665, 8.507, 14.467], [7.74, 4.255, 25.684], [3.84, 9.325, 15.956], [9.486, 6.645, 23.672], [0.912, 2.85, 21.872], [7.739, 2.812, 24.159], [1.22, 10.765, 17.492], [0.738, 4.252, 25.687], [2.482, 1.396, 23.673], [-0.433, 4.254, 16.384], [2.489, 6.647, 23.673], [9.485, 1.396, 23.674], [2.419, 6.834, 21.582], [4.239, 9.502, 25.68], [5.986, 1.396, 23.673], [4.388, 3.872, 20.192], [4.027, 10.437, 21.62], [0.736, 1.444, 25.632], [5.991, 6.646, 23.67], [5.992, 3.925, 23.87], [2.488, 10.65, 25.258], [6.472, 9.636, 17.466], [7.713, 8.263, 18.694], [9.894, 0.609, 15.457], [0.939, 8.962, 19.344], [4.369, 3.662, 18.094], [6.089, 10.859, 14.921], [1.938, 3.046, 16.108], [8.407, 6.963, 13.87], [5.708, 7.978, 19.81], [6.256, 10.099, 20.716], [4.615, 1.182, 17.006], [9.533, 9.074, 17.319], [1.483, 4.407, 18.263], [2.766, 4.945, 20.994], [7.086, 6.842, 12.564], [1.047, 8.957, 15.219], [2.812, 2.038, 17.659], [2.922, 8.102, 20.055], [2.651, 6.273, 18.454], [0.768, 7.862, 22.067], [4.16, 6.586, 16.833], [4.262, 2.549, 21.98], [8.022, 5.913, 15.106], [0.172, 9.942, 16.334], [4.55, 9.276, 20.35], [5.588, 9.618, 15.925], [9.478, 8.355, 19.913], [9.887, 6.459, 13.264]]}, "run_times": ["melt and quench of 2 cells with the learned potential PET-MAD, 64 runs (172 atoms): 3,918 to 6,129 s each on 4 vCPUs (AMD EPYC).", "r²SCAN relaxation in VASP, 125 runs (172 atoms): 1,512 to 23,569 s each on 16 vCPUs (AMD EPYC, Intel Xeon).", "HSE06 single point in VASP, 4 runs (172 atoms): 1,584 to 2,868 s each on 16 vCPUs (AMD EPYC).", "r²SCAN relaxation in VASP, with no result as it passed its time limit, 2 runs: 24,004 s each on 16 vCPUs (AMD EPYC)."]}